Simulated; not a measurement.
{"formula": "TlSr2CoO5", "space_group": "Cmc2_1", "property": "refractive index and optical absorption", "method": {"name": "r²SCAN+U by independent particles, moved to HSE06's gap, without excitons, local fields, phonons or spin–orbit coupling", "program": "dft", "known_error": "We have no test on magnets, and in our tests on 54 other crystals with direct gaps over 1.2 eV, it missed the refractive index measured below the gap by 3% on average."}, "notes": ["In a magnet one shift for all transitions is crude, and those within an ion's own shell, which colour many such crystals, are missing. If p, d or f levels of Tl form a band edge, spin–orbit coupling mixes them, which can brighten a weak or forbidden transition, though not one that parity forbids.", "The onsets share the error of HSE06's gap. In our tests on 44 magnetic insulators of 3d metals, HSE06 missed the measured gap, mostly an edge of absorption, by 0.7 eV on average, and was usually too wide.", "The remaining notes are on the crystal's structure and ground state.", "In our tests on oxides, the gap in r²SCAN with a U missed measured ones by 0.5 eV on average, and was about as often too wide as too narrow.", "r²SCAN+U can choose the wrong magnetic order, or give one to a crystal that really has none."], "caution": "Some of these results are doubtful; see the notes after them.", "structure": {"cell": {"a": 3.436, "b": 13.966, "c": 10.529}, "sites": [["Tl", "4a", 0, 0.2086, 0], ["Sr", "4a", 0, 0.1044, 0.3373], ["Sr", "4a", 0, 0.1441, 0.7064], ["Co", "4a", 0, 0.4754, 0.5748], ["O", "4a", 0, 0.0405, -0.006], ["O", "4a", 0, 0.2828, 0.3556], ["O", "4a", 0, 0.3285, 0.6369], ["O", "4a", 0, 0.3719, 0.02], ["O", "4a", 0, 0.49, 0.2372]], "relaxed_in": "r²SCAN+U (U = 2.3 eV on Co)", "starting_structure": "a calculated one from the Alexandria database"}, "values": {"refractive_index_at_long_wavelengths": 2.17, "electronic_permittivity": 4.71, "refractive_index_at_589_nm": 2.3, "refractive_index_at_589_nm_by_polarisation": {"along a": 2.29, "along b": 2.36, "along c": 2.25}, "birefringence_at_long_wavelengths": 0.063, "birefringence_at_589_nm": 0.104, "abbe_number": 9.8, "onset_of_direct_absorption_at_1_per_μm_eV": 2.98, "onset_above_band_gap_eV": 0.37, "onset_of_direct_absorption_at_10_per_μm_eV": 3.21, "direct_absorption_at_589_nm_per_μm": 0, "efficiency_of_an_ideal_solar_cell_0.5_μm_thick_by_direct_absorption_percent": 4.5}, "ground_state": {"method": "r²SCAN+U", "program": "dft", "energy_above_hull_meV_per_atom": 37, "magnetic_order": "antiferromagnetic"}, "notes_on_the_results": {"notes": ["Every transition is moved up by 0.91 eV, which makes the least direct gap 2.80 eV, as in HSE06. The band gap in HSE06 is 2.60 eV, and without phonons nothing is absorbed between the two.", "The transition across r²SCAN+U's least direct gap is forbidden or nearly so: its Kane energy 2|p|²/m is under 0.01 eV. The first transition at that point whose mean Kane energy is 1 eV or more lies 0.35 eV higher.", "The polarisations' onsets lie close together: their spread, from where one reaches 1 per μm to where all do, is 0.04 eV.", "Up to 10 eV, the mean ε₂, smoothed by 0.1 eV, has peaks of 3.6 at 3.6 eV, 4.1 at 4.5 eV, 4.1 at 5.4 eV and 3.3 at 8.3 eV.", "Sunlight (AM1.5G) offers 5.0 mA/cm² above the band gap of 2.60 eV, of which a film 500 nm thick on a mirror, with no reflection at its front, absorbs 2.1 by direct transitions. With only the radiative loss of a perfect absorber with that gap, a film's efficiency would be 4.5%.", "The order of its spins splits polarisations that the given structure makes alike, so the spread of the onsets is unsure, and the birefringence may owe something to that order."]}, "run_times": {"this_property": ["HSE06 single point with band energies (36 atoms, 12 k-points, bands at 7 k-points, spin-polarised): 2.1 min on 16 vCPUs (AMD EPYC).", "r²SCAN+U single point with independent-particle optics (36 atoms, 90 k-points, 328 bands, k·p interpolation between the k-points, spin-polarised): 3.4 min on 16 vCPUs (AMD EPYC).", "r²SCAN+U single point with independent-particle optics (36 atoms, 90 k-points, 1 k-point for the optics, 111 empty bands, spin-polarised): 4.8 min on 16 vCPUs (Intel Xeon).", "Together these used 2.8 vCPU-hours."]}}